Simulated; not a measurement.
{"formula": "Rb2RuO4", "space_group": "Pnma", "property": "electronic permittivity and Born charges", "method": {"name": "HSE06 perturbation theory, with the ions held, on the structure from r²SCAN, in its magnetic order and averaged over that order's domains", "program": "dft", "known_error": "In our tests of HSE06 on 15 magnetic insulators, beside four in which it gave no value or didn't finish, the electronic permittivity was typically 6% from the measured one, and no crystal's mean error was much over 10%, except in two compounds of Eu, whose values were 20 and 51% too high, but no tested crystal had a moment on a 4d or 5d metal."}, "notes": ["The indices and the reflectance, at normal incidence, hold well below the gap and above the vibrations, and the polarisability is by Clausius and Mossotti's relation. A single permittivity is a mean over directions, and the single index and the reflectance follow from the mean electronic permittivity. The principal indices are listed lowest first, and the birefringence is their spread.", "Tensors have x along a and y in the plane of a and b, and a Born tensor is that of the atom at its site's listed position, with a row for each direction of the field. An element's sites are numbered in the structure's order.", "The structure's stability wasn't tested in HSE06.", "The remaining notes are on the crystal's structure and ground state.", "r²SCAN can choose the wrong magnetic order, or give one to a crystal that really has none."], "caution": "Some of these results are doubtful; see the notes after them.", "structure": {"cell": {"a": 8.098, "b": 6.219, "c": 11.041}, "sites": [["Rb", "4c", 0.007, 0.25, 0.2045], ["Rb", "4c", 0.342, 0.25, 0.9203], ["Ru", "4c", 0.2811, 0.25, 0.5778], ["O", "4c", 0.1956, 0.25, 0.4291], ["O", "4c", 0.4984, 0.25, 0.5758], ["O", "8d", 0.2024, 0.0182, 0.6513]], "relaxed_in": "r²SCAN", "starting_structure": "a calculated one from the Materials Project"}, "values": {"electronic_permittivity": 2.77, "refractive_index": 1.67, "principal_refractive_indices": [1.646, 1.673, 1.678], "birefringence": 0.032, "reflectance_below_the_gap": 0.062, "electronic_polarisability_Å3_per_formula_unit": 12.3, "electronic_permittivity_tensor": [[2.82, 0, 0], [0, 2.8, 0], [0, 0, 2.71]], "born_charges_e": [{"site": "Rb1", "mean": 1.37, "tensor": [[1.24, 0, 0.02], [0, 1.39, 0], [-0.04, 0, 1.5]]}, {"site": "Rb2", "mean": 1.26, "tensor": [[1.47, 0, -0.05], [0, 1.22, 0], [0.02, 0, 1.08]]}, {"site": "Ru", "mean": 3.25, "tensor": [[3.42, 0, -0.11], [0, 3.32, 0], [0.02, 0, 3.02]]}, {"site": "O1", "mean": -1.48, "tensor": [[-1.18, 0, -0.53], [0, -0.99, 0], [-0.55, 0, -2.27]]}, {"site": "O2", "mean": -1.44, "tensor": [[-2.71, 0, 0.1], [0, -0.79, 0], [0.03, 0, -0.83]]}, {"site": "O3", "mean": -1.48, "tensor": [[-1.12, -0.4, 0.31], [-0.52, -2.07, 0.63], [0.22, 0.61, -1.25]]}]}, "ground_state": {"method": "r²SCAN", "program": "dft", "energy_above_hull_meV_per_atom": 0, "magnetic_order": "antiferromagnetic"}, "notes_on_the_results": {"notes": ["Where the gap without exact exchange is narrow or closed, as it is here, HSE06's electronic permittivity can be far off.", "The remaining notes are on the crystal's structure and ground state.", "Learned potentials relaxed some other structures of this formula and put them higher, and DFT didn't calculate them, so one may still be lower.", "Without a U, the gap in r²SCAN of a compound with moments on an open d shell can be several times too narrow.", "The ground state leaves out spin–orbit coupling, which is strong on Ru, and can change or remove the moments, and with them the order and any gap."]}, "run_times": {"this_property": ["HSE06 single point (56 atoms, 12 k-points, spin-polarised): 2.9 min on 16 vCPUs (AMD EPYC).", "HSE06 DFPT permittivity and Born charges with their ground state (56 atoms, 12 k-points, further k-points of its own for the field's response, spin-polarised): 37 min on 32 vCPUs (AMD EPYC).", "Together these used 21 vCPU-hours."]}}